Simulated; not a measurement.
{"formula": "Y2Pd3CuAl4", "space_group": "P-4m2", "property": "Bader charges", "method": {"name": "r²SCAN, with Bader's analysis of the density", "program": "our DFT code", "known_error": "In our tests on over 100 crystals, our DFT code's and VASP's mean charges of an element differed by 0.01 e in the median, and by about 0.3 e at most, in perchlorates, where our DFT code's match a calculation with all the electrons."}, "notes": ["Sites are numbered by element in the order of the structure's list, and are given only where an element's atoms differ by 0.05 e or more.", "A Bader charge is not an oxidation state: in a salt it's usually smaller, and in an alloy it also counts how the atoms share the space.", "Our own script averages the atoms' charges, and gives any maximum of the density on a bond between two like atoms of a non-metal or metalloid to those atoms.", "Electrons between the atoms, as in an electride, count as an atom's unless the density has a maximum there."], "values": {"mean_charges_e": {"Y": 1.76, "Pd": -2.67, "Cu": -1.26, "Al": 1.44}, "charges_of_unlike_sites_e": {"Pd1": -2.12, "Pd2": -2.95, "Al1": 1.5, "Al2": 1.49, "Al3": 1.38}, "mean_basin_volumes_Å3": {"Y": 16.2, "Pd": 30.3, "Cu": 20.4, "Al": 9.6}}, "structure": {"cell": {"a": 4.255, "c": 10.039}, "sites": [["Y", "2g", 0, 0.5, 0.2441], ["Pd", "1a", 0, 0, 0], ["Pd", "2g", 0, 0.5, 0.6335], ["Cu", "1b", 0.5, 0.5, 0], ["Al", "1c", 0.5, 0.5, 0.5], ["Al", "1d", 0, 0, 0.5], ["Al", "2g", 0, 0.5, 0.8764]], "relaxed_in": "r²SCAN", "starting_structure": "a calculated one from the Alexandria database"}, "ground_state": {"method": "r²SCAN", "program": "our DFT code", "energy_above_hull_meV_per_atom": 51, "magnetic_order": "none"}, "run_times": {"this_property": ["Our DFT code, r²SCAN single point with Bader charges (10 atoms, 486 k-points): 49 s on 4 vCPUs (AMD EPYC)."]}}